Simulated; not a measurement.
{"formula": "Li4CeSc3S8", "space_group": "R-3m", "property": "a calculation that gave no result", "of": {"calculation": "magnetocrystalline anisotropy", "settings": {"functional": "r2SCAN", "self-consistent": false}}, "method": {"name": "magnetocrystalline anisotropy, for the crystal as relaxed in r²SCAN", "program": "dft"}, "notes": ["The remaining notes are on the crystal's structure and ground state.", "r²SCAN leaves the 4f electron of trivalent Ce at the Fermi level, which can make an insulator a metal. A partly filled 4f shell has several states in r²SCAN, and a calculation can end in one that is up to 0.1 eV per atom above the lowest.", "r²SCAN can give a metal moments that are too large, or that the real one lacks, and can choose the wrong order."], "caution": "The crystal's structure or ground state is in some doubt; see the notes after the results.", "structure": {"cell": {"a": 7.595, "c": 18.33}, "sites": [["Li", "3a", 0, 0, 0], ["Li", "9e", 0.5, 0, 0], ["Ce", "3b", 0, 0, 0.5], ["Sc", "9d", 0.5, 0, 0.5], ["S", "6c", 0, 0, 0.2457], ["S", "18h", 0.1568, 0.8432, 0.0848]], "relaxed_in": "r²SCAN", "starting_structure": "a calculated one from the Alexandria database"}, "ground_state": {"method": "r²SCAN", "program": "dft", "energy_above_hull_meV_per_atom": 40, "magnetic_order": "ferromagnetic", "kind_of_order_is_decided_in_this_method": false}, "notes_on_the_results": {"notes": ["The anisotropy is not settled, since the spins' response to spin–orbit coupling could not be solved.", "The remaining notes are on the crystal's structure and ground state.", "The magnetic order is undecided, since the lowest states are too close to rank with confidence. The spins lie 7.5 Å or more apart and hardly couple, so they would be paramagnetic at all but the lowest temperatures.", "The ground state's Fermi level lies about 0.1 eV above a gap of about 1.9 eV, with 1 electron between them for every 16 atoms."]}, "run_times": {"this_calculation": ["r²SCAN single point with force-theorem magnetic anisotropy, stopped by an error (16 atoms, 5×5×5 k-mesh, spin-polarised): 47 s on 16 vCPUs (Intel Xeon)."]}}